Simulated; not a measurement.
{"formula": "GaMo4S8", "space_group": "R3m", "property": "vacancy", "of": {"defect": "S vacancy", "site": ["S", "3a", 0, 0, 0.1365], "charge": 0}, "method": {"name": "r²SCAN supercell, relaxed in a fixed cell", "program": "dft", "known_error": "In 25 pure metals the vacancy's energy was 0.3 eV from the measured one on average and up to 1.1 eV off, and five vacancies other than O's in compounds with a gap were 0.2 to 1.1 eV too low; no alloy or metallic compound was checked, and of magnetic compounds only two oxides, whose O vacancies were 0.3 and 0.9 eV too high."}, "notes": ["It is in a ferromagnetic supercell of 78 atoms that repeats every 11.9 Å.", "In the compound the chemical potential of S is at most its element's, and wherever it is lower, the vacancy costs less by as much.", "Only the neutral defect was calculated, though in a crystal with a gap a charged one may cost less.", "An element's sites are numbered in the order in which the structure lists them.", "The remaining notes are on the crystal's structure and ground state.", "r²SCAN can choose the wrong magnetic order, or give one to a crystal that really has none."], "caution": "The crystal's structure or ground state is in some doubt; see the notes after the results.", "structure": {"cell": {"a": 6.962, "c": 16.763}, "sites": [["Ga", "3a", 0, 0, 0], ["Mo", "3a", 0, 0, 0.4031], ["Mo", "9b", 0.1959, 0.8041, 0.2012], ["S", "3a", 0, 0, 0.1365], ["S", "3a", 0, 0, 0.6323], ["S", "9b", 0.1793, 0.8207, 0.4583], ["S", "9b", 0.1803, 0.8197, 0.9572]], "relaxed_in": "r²SCAN", "starting_structure": "a calculated one from the Materials Project"}, "values": {"formation_energy_with_its_atom_put_in_its_element_eV": 3.37, "the_same_with_no_atom_moved_eV": 3.79, "element_as": "orthorhombic S₈ (space group Fddd)", "change_of_net_moment_muB": 0.0}, "ground_state": {"method": "r²SCAN", "program": "dft", "energy_above_hull_meV_per_atom": 0, "magnetic_order": "ferromagnetic", "kind_of_order_is_decided_in_this_method": false}, "notes_on_the_results": {"notes": ["Of the sites that DFT relaxed, the cheapest is S1.", "Relaxing moves the nearest atoms: 1 Ga by 0.53 Å inwards; 3 Mo by 0.01 Å outwards.", "The crystal's gap in r²SCAN is 0.32 eV, and the vacancy leaves no level deep in it, and no free electrons or holes. Its filled levels lie in the valence band or near it, so any electrons that it frees lie that low, which doesn't rule out a deep donor.", "A learned potential (PET-OMat) gave DFT its first guesses, and found no other low minimum by pushing the atoms around this vacancy. From the undistorted crystal, DFT reached the same energy. Also relaxed: S4, 0.03 eV higher (its largest move is Ga's 0.48 Å); S2, 0.56 eV higher (its largest move is Mo's 0.11 Å); S3, 0.56 eV higher (its largest move is Mo's 0.12 Å).", "The remaining notes are on the crystal's structure and ground state.", "The magnetic order is undecided, since the lowest states are too close to rank with confidence.", "The gap depends on the order: in r²SCAN and on the same k-points, another state, with opposed spins and no net moment, has a gap that is 0.11 eV wider.", "In r²SCAN, a gap as narrow as this crystal's is often half the real one, or less."]}, "run_times": {"this_property": ["The learned potential PET-OMat, relaxations of a supercell with a vacancy (77 atoms, 4 defect positions): 2.2 min on 16 vCPUs (AMD EPYC).", "r²SCAN relaxation in a fixed cell, 7 runs (8 k-points, spin-polarised): from 66 s (77 atoms, 5 steps) to 1.7 min (77 atoms, 9 steps) on 16 vCPUs (AMD EPYC), summing to 10 min.", "r²SCAN single point, 2 runs (13 atoms, spin-polarised): 26 s (48 k-points) and 64 s (216 k-points) on 4 vCPUs (AMD EPYC).", "r²SCAN single point, 6 runs (77 atoms, spin-polarised): from 43 s (8 k-points) to 2.2 min (36 k-points) on 16 vCPUs (AMD EPYC), summing to 7.8 min.", "Together these used 5.5 vCPU-hours.", "Its runs, timed or not, include those on the perfect crystal, but not any shared ones behind its element's energy."]}}